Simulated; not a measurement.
{"formula": "BaPdSc2Se4", "space_group": "Cmcm", "property": "relaxed structure and formation energy", "method": {"name": "r²SCAN", "program": "dft", "known_error": "On compounds other than oxides and halides in our tests, it missed measured formation enthalpies by 0.06 eV per atom and volumes by 1.6% on average. Its competing phases and elements may have used any of our builds. Put on one zero, their energies agreed within 0.13 meV per atom in nine of ten, but about one magnetic run in fifty ended in another state."}, "notes": ["A learned potential took the relaxation's first steps, and DFT finished it. No distortion of lower symmetry was looked for, except any that an order of spins or orbitals brings, so the crystal may be unstable against one.", "The hull is built from a list of measured and predicted phases of these elements, in the same method. Most of those were relaxed by a learned potential and then loosely by DFT, which in a few left the potential's cell as it was.", "In our tests the cohesive energies of 22 transition metals missed by 0.4 eV per atom on average, and a compound carries its elements' errors in proportion.", "A label such as Se1 counts that element's sites, in the structure's order.", "Our list of phases has no other structure of this formula, so none was compared."], "caution": "Some of these results are doubtful; see the notes after them.", "structure": {"cell": {"a": 4.052, "b": 13.58, "c": 13.927}, "sites": [["Ba", "4c", 0, 0.1227, 0.25], ["Pd", "4c", 0, 0.8421, 0.25], ["Sc", "8f", 0, 0.369, 0.0737], ["Se", "4a", 0, 0, 0], ["Se", "4c", 0, 0.4496, 0.25], ["Se", "8f", 0, 0.2639, 0.6009]], "relaxed_in": "r²SCAN", "before_relaxation": {"source": "a calculated one from the Alexandria database", "space_group": "Cmcm", "cell": {"a": 4.065, "b": 13.674, "c": 14.018}, "sites": [["Ba", "4c", 0, 0.1258, 0.25], ["Pd", "4c", 0, 0.8435, 0.25], ["Sc", "8f", 0, 0.3708, 0.0749], ["Se", "4a", 0, 0, 0], ["Se", "4c", 0, 0.4519, 0.25], ["Se", "8f", 0, 0.262, 0.6]]}}, "values": {"formation_energy_eV_per_atom": -1.759, "energy_above_hull_meV_per_atom": 101, "cohesive_energy_eV_per_atom": 4.8, "band_gap_eV": 0.56, "gap_is_direct": false, "least_direct_gap_eV": 0.62, "density_g_per_cm3": 5.63, "volume_Å3_per_atom": 23.95, "magnetic_order": "none", "dimensions_of_bonding": 3, "is_polar": false, "nearest_neighbours_Å": {"Pd–Se": 2.5, "Sc–Se": 2.69, "Ba–Se": 3.1}, "neighbours": {"Ba": "8 Se (2 at 3.10, 4 at 3.28 and 2 at 3.86 Å) and 3 Pd (2 at 3.60 and 1 at 3.81 Å) [1 more Se at 4.44 Å]", "Pd": "4 Se (2 at 2.50 and 2 at 2.53 Å) and 4 Sc at 3.20 Å [PdSe₄ tetrahedron]", "Sc": "6 Se at 2.69 to 2.88 Å and 2 Pd at 3.20 Å [ScSe₆ octahedron, angles 78 to 98°]", "Se1": "4 Sc at 2.88 Å and 2 Ba at 3.86 Å", "Se2": "2 Pd at 2.50 Å, 2 Sc at 2.69 Å and 2 Ba at 3.10 Å", "Se3": "1 Pd at 2.53 Å, 3 Sc (2 at 2.74 and 1 at 2.82 Å) and 2 Ba at 3.28 Å"}, "lowest_mixture_of_other_formulas": [{"formula": "BaSc2Se4", "space_group": "Pnma", "share_of_atoms": 0.875, "formation_energy_eV_per_atom": -2.126, "structure_is_by_analogy": true}, {"formula": "Pd", "share_of_atoms": 0.125}], "energy_above_that_mixture_meV_per_atom": 101}, "notes_on_the_results": {"notes": ["With a gap as narrow as this crystal's, r²SCAN can put the wrong valley lowest, as it does in Ge.", "Through its 8 Se, Ba shares faces with 2 Ba, edges with 3 Pd and 10 Sc, and corners with 2 Ba, 2 Pd and 4 Sc. Through its 4 Se, Pd shares edges with 3 Ba and 4 Sc, and corners with 2 Ba, 2 Pd (Pd–Se–Pd 108°) and 2 Sc. Through its 6 Se, Sc shares edges with 5 Ba, 2 Pd and 5 Sc, and corners with 2 Ba, 1 Pd and 3 Sc (Sc–Se–Sc 132 to 180°).", "The formation energy is relative to bcc Ba, fcc Pd (ferromagnetic in r²SCAN, unlike the real metal; the moments lower that metal by about 10 meV per Pd atom), hcp Sc (ferromagnetic in r²SCAN, unlike the real metal; the moments lower that metal by about 40 meV per Sc atom) and trigonal Se.", "No moments survive from a start with parallel spins.", "The band gap is indirect, from Γ to a point near k = (0, 1, 0.17). The least direct gap lies at the zone-boundary point k = (0, 1, 0). Here k is in the reciprocal axes of the conventional cell.", "At its size, the gap in r²SCAN is typically 20 to 40% too narrow, by our tests, and can be under half the real one."]}, "run_times": {"relaxation_and_ground_state": ["The learned potential PET-MAD, first guess at the structure, which DFT may not use (16 atoms): 14 s on 4 vCPUs (AMD EPYC).", "r²SCAN single point, 2 runs (16 atoms): 26 s (24 k-points, spin-polarised) and 26 s (96 k-points) on 4 vCPUs (AMD EPYC).", "r²SCAN relaxation (16 atoms, 80 k-points, 6 steps): 19 s on 16 vCPUs (AMD EPYC).", "r²SCAN single point with band energies (16 atoms, 80 k-points, bands at 84 k-points): 22 s on 16 vCPUs (AMD EPYC).", "r²SCAN single point with band energies, 2 runs (16 atoms, 80 k-points): 26 s (bands at 7 k-points) and 28 s (bands at 15 k-points) on 4 vCPUs (AMD EPYC).", "Together these used 19 vCPU-minutes."]}}